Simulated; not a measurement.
{"formula": "Na2AgMgBr5", "space_group": "Cmc2_1", "property": "refractive index and optical absorption", "method": {"name": "r²SCAN+rVV10 by independent particles, moved to HSE06's gap, without excitons, local fields, phonons or spin–orbit coupling", "program": "dft", "known_error": "In our tests on 54 crystals with direct gaps over 1.2 eV, it missed the refractive index measured below the gap by 3% on average, while Abbe numbers were about a quarter too high, and absorption near the edge was often only half the measured."}, "notes": ["The onsets share the error of HSE06's gap. In our tests on 80 compounds of Cu or Ag, HSE06 missed the measured gap by 0.35 eV on average, and was usually too narrow.", "The remaining notes are on the crystal's structure and ground state.", "r²SCAN+rVV10 puts Cu's and Ag's filled d levels too high, so such a compound's gap is typically 1 to 2 eV too narrow, and can close."], "caution": "The crystal's structure or ground state is in some doubt; see the notes after the results.", "values": {"refractive_index_at_long_wavelengths": 1.82, "electronic_permittivity": 3.32, "refractive_index_at_589_nm": 1.86, "refractive_index_at_589_nm_by_polarisation": {"along a": 1.84, "along b": 1.87, "along c": 1.87}, "birefringence_at_long_wavelengths": 0.027, "birefringence_at_589_nm": 0.03, "abbe_number": 31, "onset_of_direct_absorption_at_1_per_μm_eV": 4.14, "onset_above_band_gap_eV": 0.25, "onset_of_direct_absorption_at_10_per_μm_eV": 5.4, "direct_absorption_at_589_nm_per_μm": 0, "efficiency_of_an_ideal_solar_cell_0.5_μm_thick_by_direct_absorption_percent": 0.0}, "structure": {"cell": {"a": 3.972, "b": 17.363, "c": 13.83}, "sites": [["Na", "4a", 0, 0.077, 0], ["Na", "4a", 0, 0.1241, 0.3386], ["Ag", "4a", 0, 0.441, 0.2082], ["Mg", "4a", 0, 0.2382, 0.6126], ["Br", "4a", 0, 0.0875, 0.5801], ["Br", "4a", 0, 0.2475, 0.9789], ["Br", "4a", 0, 0.2774, 0.2443], ["Br", "4a", 0, 0.3874, 0.6488], ["Br", "4a", 0, 0.4999, 0.3801]], "relaxed_in": "r²SCAN+rVV10", "starting_structure": "a calculated one from the Alexandria database"}, "ground_state": {"method": "r²SCAN+rVV10", "program": "dft", "energy_above_hull_meV_per_atom": 50, "magnetic_order": "none"}, "notes_on_the_results": {"notes": ["Every transition is moved up by 0.74 eV, which makes the least direct gap 3.89 eV, as in HSE06. That is also its band gap.", "The transition across r²SCAN+rVV10's least direct gap, at Γ, is allowed: its Kane energy 2|p|²/m is 1.09 eV, as a mean over polarisations (3.3 along a, 0.00 along b and 0.00 along c).", "Some polarisation reaches 1 per μm at 3.92 eV, and at 4.65 eV all of them do, a spread of 0.73 eV. By axis, it is first reached at 3.92 eV along a, 4.65 eV along b and 4.48 eV along c.", "Up to 11 eV, the mean ε₂, smoothed by 0.1 eV, has a peak of 5.4 at 9.8 eV.", "The remaining notes are on the crystal's structure and ground state.", "The crystal's relaxation moved far from the starting structure."]}, "run_times": {"this_property": ["HSE06 single point with band energies (18 atoms, 12 k-points, bands at 4 k-points): 27 s on 16 vCPUs (Intel Xeon).", "r²SCAN+rVV10 single point with independent-particle optics (18 atoms, 48 k-points, 24-point k-mesh for the optics, 168 bands, k·p interpolation between the k-points): 1.8 min on 4 vCPUs (Intel Xeon).", "r²SCAN+rVV10 single point with independent-particle optics (18 atoms, 48 k-points, 1 k-point for the optics, 38 empty bands): 65 s on 4 vCPUs (Intel Xeon).", "Together these used 19 vCPU-minutes."]}}